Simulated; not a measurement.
{"formula": "Na10Be4Si4O17", "space_group": "P-43m", "property": "Raman spectrum", "method": {"name": "harmonic modes at Γ, from force constants, Born charges and Raman tensors by perturbation theory in r²SCAN, with Placzek's formula for a powder's areas at 532 nm and 300 K, off resonance", "program": "The DFT code, with our own scripts for the modes, their symmetries and their areas", "known_error": "In our tests on 40 insulators, half of 110 measured Raman lines were met within 1.4%, and nine in ten within 7%; the line of largest area was the one that is measured strongest in 8 of 10 crystals (whose spectra we took from memory), and no efficiency was set against a measured one."}, "notes": ["Strongest means of largest area. Widths aren't calculated, and a narrow line may stand taller.", "Only a few kinds of bond are examined in naming a mode's motion, so it may also stretch others.", "Polar modes are given at their transverse frequencies, with only the Raman area that is scattered within about 15 cm⁻¹ of those. Their longitudinal and oblique waves scatter at other frequencies, and are left out of the lines, the total and the shares.", "Stability away from Γ wasn't calculated.", "The remaining notes are on the crystal's structure and ground state.", "The gap in r²SCAN is typically 20 to 30% too narrow, by our tests."], "values": {"lines_allowed_by_symmetry": 30, "strongest_line_cm-1": 845, "strongest_line_percent_of_area": 43, "strongest_line_efficiency_1e-9_per_cm_per_sr": 20, "total_efficiency_1e-9_per_cm_per_sr": 48, "lines": [{"frequency_cm-1": 96, "symmetry": "T2", "area_percent_of_strongest": 10, "kinetic_energy_and_motion": "Na 92%"}, {"frequency_cm-1": 151, "symmetry": "T2", "area_percent_of_strongest": 2, "kinetic_energy_and_motion": "Na 92%"}, {"frequency_cm-1": 177, "symmetry": "T2", "area_percent_of_strongest": 4, "kinetic_energy_and_motion": "Na 80%"}, {"frequency_cm-1": 190, "symmetry": "T2", "area_percent_of_strongest": "<1", "kinetic_energy_and_motion": "Na 97%"}, {"frequency_cm-1": 193, "symmetry": "E", "area_percent_of_strongest": "<1", "kinetic_energy_and_motion": "Na 57%, O 36%"}, {"frequency_cm-1": 218, "symmetry": "T2", "area_percent_of_strongest": 2, "kinetic_energy_and_motion": "Na 84%"}, {"frequency_cm-1": 230, "symmetry": "T2", "area_percent_of_strongest": "<1", "kinetic_energy_and_motion": "Na 76%, O 21%"}, {"frequency_cm-1": 241, "symmetry": "A1", "area_percent_of_strongest": 9, "kinetic_energy_and_motion": "Na 94%"}, {"frequency_cm-1": 245, "symmetry": "E", "area_percent_of_strongest": "<1", "kinetic_energy_and_motion": "O 51%, Si 32%, Na 17%"}, {"frequency_cm-1": 278, "symmetry": "E", "area_percent_of_strongest": "<1", "kinetic_energy_and_motion": "O 69%, Na 26%"}, {"frequency_cm-1": 283, "symmetry": "T2", "area_percent_of_strongest": 7, "kinetic_energy_and_motion": "O 53%, Si 26%, Na 18%"}, {"frequency_cm-1": 328, "symmetry": "T2", "area_percent_of_strongest": "<1", "kinetic_energy_and_motion": "O 71%, Na 20%"}, {"frequency_cm-1": 361, "symmetry": "A1", "area_percent_of_strongest": 24, "kinetic_energy_and_motion": "Si 51%, O 45%"}, {"frequency_cm-1": 401, "symmetry": "T2", "area_percent_of_strongest": 2, "kinetic_energy_and_motion": "O 87%"}, {"frequency_cm-1": 452, "symmetry": "E", "area_percent_of_strongest": 3, "kinetic_energy_and_motion": "O 72%, Be 15%"}, {"frequency_cm-1": 464, "symmetry": "T2", "area_percent_of_strongest": "<1", "kinetic_energy_and_motion": "O 74%, Si 21%"}, {"frequency_cm-1": 499, "symmetry": "E", "area_percent_of_strongest": "<1", "kinetic_energy_and_motion": "O 95%"}, {"frequency_cm-1": 530, "symmetry": "A1", "area_percent_of_strongest": 19, "kinetic_energy_and_motion": "O 74%, Be 22%"}, {"frequency_cm-1": 546, "symmetry": "T2", "area_percent_of_strongest": 2, "kinetic_energy_and_motion": "O 63%, Si 28%"}, {"frequency_cm-1": 637, "symmetry": "T2", "area_percent_of_strongest": "<1", "kinetic_energy_and_motion": "O 93%"}, {"frequency_cm-1": 695, "symmetry": "T2", "area_percent_of_strongest": 3, "kinetic_energy_and_motion": "Be 69%, O 30%; stretches Be–O"}, {"frequency_cm-1": 744, "symmetry": "T2", "area_percent_of_strongest": 4, "kinetic_energy_and_motion": "O 51%, Be 44%"}, {"frequency_cm-1": 795, "symmetry": "E", "area_percent_of_strongest": 3, "kinetic_energy_and_motion": "Be 50%, O 45%; stretches Be–O"}, {"frequency_cm-1": 845, "symmetry": "A1", "area_percent_of_strongest": 100, "kinetic_energy_and_motion": "O 96%; stretches Si–O"}, {"frequency_cm-1": 874, "symmetry": "T2", "area_percent_of_strongest": 1, "kinetic_energy_and_motion": "O 62%, Be 33%; stretches Be–O and Si–O"}, {"frequency_cm-1": 888, "symmetry": "E", "area_percent_of_strongest": 13, "kinetic_energy_and_motion": "Si 42%, O 33%, Be 25%; stretches Si–O"}, {"frequency_cm-1": 892, "symmetry": "A1", "area_percent_of_strongest": 6, "kinetic_energy_and_motion": "Be 72%, O 28%; stretches Be–O"}, {"frequency_cm-1": 926, "symmetry": "T2", "area_percent_of_strongest": 1, "kinetic_energy_and_motion": "O 60%, Si 34%; stretches Si–O"}, {"frequency_cm-1": 1027, "symmetry": "T2", "area_percent_of_strongest": 5, "kinetic_energy_and_motion": "O 57%, Si 40%; stretches Si–O"}, {"frequency_cm-1": 1073, "symmetry": "A1", "area_percent_of_strongest": 12, "kinetic_energy_and_motion": "O 55%, Si 41%; stretches Si–O"}], "optical_modes_by_where_symmetry_allows_them": {"Raman": "6A1 + 7E", "Raman and infrared": "17T2", "neither Raman nor infrared": "A2 + 10T1"}, "mean_electronic_permittivity": 2.45}, "structure": {"cell": {"a": 7.254}, "sites": [["Na", "3c", 0, 0.5, 0.5], ["Na", "3d", 0.5, 0, 0], ["Na", "4e", 0.3403, 0.3403, 0.3403], ["Be", "4e", 0.1331, 0.1331, 0.1331], ["Si", "4e", 0.7794, 0.7794, 0.7794], ["O", "1a", 0, 0, 0], ["O", "4e", 0.6526, 0.6526, 0.6526], ["O", "12i", 0.2612, 0.2612, 0.0001]], "relaxed_in": "r²SCAN", "starting_structure": "a calculated one from the Materials Project"}, "ground_state": {"method": "r²SCAN", "program": "dft", "energy_above_hull_meV_per_atom": 3, "magnetic_order": "none"}, "notes_on_the_results": {"notes": ["In the vibration at 845 cm⁻¹, with the largest move of an atom taken as 0.1 Å, the first-order changes of length include +0.04 to +0.11 Å for Si–O (1.59 to 1.65 Å long, and changing most at 1.65), −0.05 to −0.03 Å for Be–O (1.63 to 1.67 Å long, and changing most at 1.63) and −0.09 to 0.00 Å for Na–O (2.27 to 2.60 Å long, and changing most at 2.60).", "For the three strongest lines, the sites with at least 15% of the kinetic energy are: O3 (86%) in the A1 line at 845 cm⁻¹; Si (51%), O2 (27%) and O3 (18%) in the A1 line at 361 cm⁻¹; O3 (72%) and Be (22%) in the A1 line at 530 cm⁻¹. An element's sites are numbered in the structure's order."]}, "run_times": {"this_property": ["r²SCAN DFPT Γ-point phonons, permittivity and Born charges with their ground state (35 atoms, 32 k-points, further k-points of its own for the field's response): 48 s on 16 vCPUs (AMD EPYC).", "r²SCAN DFPT Raman tensors and χ⁽²⁾ with their ground state (35 atoms, 3×3×3 k-mesh, further k-points of its own for the field's response): 2.8 min on 16 vCPUs (Intel Xeon).", "Together these used 57 vCPU-minutes."]}}